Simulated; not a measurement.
{"formula": "Sr3As4", "space_group": "Fdd2", "property": "point defect", "of": {"defect": "Ge on As's site", "site": ["As", "16b", 0.0859, 0.4978, 0.001]}, "method": {"name": "r²SCAN+rVV10 supercell at one k-point, searched from several starting structures in PBEsol, corrected for its size, and set against HSE06's band edges", "program": "VASP 6.6.1, with our DFT code for the band edges and the permittivity, and pydefect 0.10.1 for the correction", "known_error": "Twenty-four acceptors' levels were 0.26 eV from measured ones on average, and mostly too deep, and localised holes were up to 0.8 eV too deep; formation energies were 0.5 eV off for Schottky and Frenkel pairs, nearly all in halides, and a like calculation of neutral oxygen vacancies was 0.8 eV off."}, "notes": ["Charges from +1 to −1 were calculated, in a supercell of 56 atoms whose images lie 12.0 Å apart. There, at one mean-value k-point, away from Γ, VASP relaxed twelve defect structures with PBEsol, and then, with r²SCAN+rVV10, the best at each charge that the defect held. A relaxation stops, often at its first step in the second functional, once it is predicted to gain under 4 meV more in the first or 8 meV in the second, and that gain is counted. One that runs out of steps may have up to 50 meV left. The size correction (after Kumagai and Oba) uses a static permittivity of 13.5 to 18.7 by axis. Of two sites it is on the one that is lowest at a charge of −1, by 0.64 eV in PBEsol. Its other charges were started only there, and on another site its levels may differ."], "caution": "Some of these results are doubtful; see the notes after them.", "structure": {"cell": {"a": 14.845, "b": 17.854, "c": 5.975}, "sites": [["Sr", "8a", 0, 0, 0], ["Sr", "16b", 0.002, 0.1672, 0.4745], ["As", "16b", 0.0859, 0.3299, 0.4811], ["As", "16b", 0.0859, 0.4978, 0.001]], "relaxed_in": "r²SCAN+rVV10", "starting_structure": "a measured one from the Crystallography Open Database"}, "values": {"host_band_gap_eV": 1.14, "stable_charges": [1, 0, -1], "transition_levels": [{"charges": "+1/0", "above_valence_band_eV": null, "below_conduction_band_eV": null}, {"charges": "0/-1", "above_valence_band_eV": 0.61, "below_conduction_band_eV": 0.54, "kind": "hole localised at the defect"}], "formation_energy_with_fermi_level_at_valence_band_top_eV": {"+1": 0.88, "0": 0.98, "-1": 1.59}, "formation_energy_with_fermi_level_in_mid_gap_eV": 0.98, "growth_for_these_energies": {"favours_the_defect": "most", "chemical_potentials_from_elements_at_0_K_eV": {"Ge": -0.28, "As": -0.29}, "in_equilibrium_with": ["solid Sr₄GeAs₄ from the Materials Project", "solid Sr₃Ge₂As₄ from the Materials Project"]}, "unpaired_electrons": {"+1": 0, "0": 1, "-1": 0}}, "ground_state": {"method": "r²SCAN+rVV10", "program": "our DFT code", "energy_above_hull_meV_per_atom": 0, "magnetic_order": "none"}, "notes_on_the_results": {"notes": ["Aligned by the mean electrostatic potential, HSE06's valence-band top lies 0.17 eV below r²SCAN+rVV10's, and its conduction-band bottom 0.16 eV above r²SCAN+rVV10's, whose gap is 0.81 eV with the supercell's settings. Unless it is said below, a deep level stays put while those edges move, so its depth changes by that edge's shift.", "The level (+1/0) isn't settled, since if the localised hole comes out too deep, it comes out too near the valence band. The crossing (+1/−1) doesn't depend on that, and lies 0.36 eV above the valence-band top. At the level (0/−1) the hole is localised on and around one Ge (one with 2 As neighbours). Its energy is taken from the orbital that it empties, in the distorted cell with that orbital filled, since r²SCAN would spread it out, and moves with the valence-band top from r²SCAN to HSE06. In our tests holes that spread this far over their neighbours came out 0.2 to 0.3 eV too deep in a cell of the usual size.", "At a charge of −1, it has 2 As at 2.54 Å, where As had 2 As at 2.47 to 2.55 Å. At a charge of +1, it has 2 As at 2.39 to 2.47 Å, where As had 2 As at 2.47 to 2.55 Å, and lies 0.3 Å off the site. At a charge of 0 the defect has the localised hole. 34% of its orbital is on one Ge, with 22% in all on two As, up to 4.4 Å away. The Ge's 2 bonds to As, of 2.54 Å, change by between −0.11 and +0.02 Å.", "The following capture's numbers are only for information, and aren't settled, since the carrier is loosely trapped, and in GaN such a one's emission came out 0.8 eV too low. At a charge of 0 the defect can capture an electron from the conduction-band bottom, which frees 0.54 eV. The atoms then move, by 1.9 amu^½ Å in mass-weighted distance, and give 0.19 eV to phonons, so the emission peaks at 0.35 eV. Of that relaxation, 0.06 eV is the correction for the cell's size, mostly for the ions' polarisation beyond it. The motion and its forces are only those within the cell. By the forces that set off that motion, the phonons' mean energy is 21 meV, and so the Huang–Rhys factor is 8.8. That makes the band 0.15 eV wide at half its height in the cold, and 0.24 eV at 300 K. The two states' parabolas cross 0.17 eV up, which is the classical barrier to capture without light. Any error in HSE06's gap passes into these energies.", "These numbers aren't settled, and are only for information. Counted from the valence-band top, the runs put the level (+1/0) at 0.11 eV.", "The charge 0 is stable by only 0.25 eV, which is within this method's error, so it may not be stable at all. Only the nearest neighbours are listed, so longer bonds may be left out.", "The remaining notes are on the crystal's structure and ground state.", "At its size, the gap in r²SCAN+rVV10 is typically 20 to 40% too narrow, by our tests, and can be under half the real one."]}, "run_times": {"this_property": ["Our DFT code, r²SCAN single point, 2 runs (14 atoms): 14 s (24 k-points) and 41 s (160 k-points) on 4 vCPUs (AMD EPYC).", "Our DFT code, r²SCAN single point with band energies (14 atoms, 81 k-points, bands at 89 k-points): 86 s on 16 vCPUs (Intel Xeon).", "Our DFT code, r²SCAN single point with band energies, 2 runs (14 atoms): 36 s (75 k-points, bands at 4 k-points) and 38 s (81 k-points, bands at 18 k-points) on 4 vCPUs (AMD EPYC).", "Our DFT code, HSE06 single point with band energies (14 atoms, 45 k-points, bands at 3 k-points): 6.7 min on 16 vCPUs (Intel Xeon).", "Our DFT code, r²SCAN DFPT Γ-point phonons, permittivity and Born charges with their ground state (14 atoms, 81 k-points, further k-points of its own for the field's response): 3.0 min on 16 vCPUs (AMD EPYC).", "pydefect, finite-size charge corrections, 30 runs: 1 to 3 s each on 4 vCPUs, summing to 65 s.", "Its runs, timed or not, include those on the perfect crystal, and any on an element, but not those behind its hull of competing phases."]}}